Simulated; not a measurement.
{"formula": "NaInW2O8", "space_group": "P2/c", "property": "lattice thermal conductivity", "of": {"temperature_K": 300}, "method": {"name": "the phonons' Boltzmann equation with three-phonon, four-phonon and isotope scattering, and wave-like tunnelling between branches, on forces from r²SCAN", "program": "The DFT code, phono3py 4.13 and FourPhonon 1.3, with our own scripts for the force constants", "known_error": "In our test of r²SCAN near 300 K on 44 crystals that are bonded in three dimensions, it lay typically 13% above single crystals' measured values and 50% above polycrystals', and one in ten was off by a factor of 2."}, "notes": ["The conductivity is a mean over directions, for the perfect lattice as it is at 0 K, whether or not that survives to this temperature.", "The force constants were fitted to the forces in 70 randomly displaced supercells, with Born charges found by perturbation theory with r²SCAN.", "The strongest bonds set the cubic forces' share, which says little of a loosely held atom.", "The carriers' medians are weighted by the heat that each mode carries, and that of the free path needn't be the product of the other two. These medians follow whichever modes still carry the heat, so more scattering can raise them.", "The carriers' speed along a direction is only its part that way, and the figures that name no direction are of the mean.", "Branches are counted from the lowest at each wavevector.", "The phonons' mesh has 315 wavevectors, and a listed mode's share of the heat is that of all its equivalent wavevectors together. The modes nearest Γ also stand for the longer waves that the mesh misses, so their shares, and those of the lowest frequencies, depend on the mesh.", "Tunnelling between branches is in the conductivity, and is left out of the shares of the heat and of the medians.", "An element's sites are numbered in the order in which the structure lists them.", "Wavevectors q are in the reciprocal axes of the conventional cell.", "The values leave out spin–orbit coupling.", "The remaining notes are on the crystal's structure and ground state.", "In a wide-gap oxide of Ti, V, Nb, Ta, Mo or W, the gap in r²SCAN is typically 0 to 15% below the measured edge of absorption, by our tests."], "structure": {"cell": {"a": 10.077, "b": 5.835, "c": 5.037, "beta": 90.96}, "sites": [["Na", "2e", 0, 0.1829, 0.25], ["In", "2f", 0.5, 0.1859, 0.25], ["W", "4g", 0.2545, 0.3213, 0.7529], ["O", "4g", 0.1405, 0.1298, 0.621], ["O", "4g", 0.1652, 0.4063, 0.059], ["O", "4g", 0.3663, 0.3949, 0.4506], ["O", "4g", 0.3823, 0.1237, 0.8959]], "relaxed_in": "r²SCAN", "starting_structure": "a measured one from the Crystallography Open Database"}, "values": {"conductivity_W_per_m_K": 3.3, "conductivity_by_axis_W_per_m_K": {"a": 1.8, "b": 2.7, "c": 5.5}, "isotopically_pure_conductivity_W_per_m_K": 3.3, "conductivity_in_100_nm_grains_W_per_m_K": 2.6, "conductivity_by_axis_within_one_100_nm_grain_W_per_m_K": {"a": 1.4, "b": 2.1, "c": 4.3}, "frequency_below_which_heat_is_carried_in_100_nm_grains_cm-1": {"50%": 65, "90%": 265}, "percent_of_heat_by_the_lowest_three_branches_in_100_nm_grains": 58, "lattice_thermal_diffusivity_mm2_per_s": 1.3, "isochoric_heat_capacity_MJ_per_m3_K": 2.51, "heat_carriers": {"median_free_path_nm": 19, "median_speed_km_per_s": 2.1, "median_lifetime_ps": 8.5, "percent_of_heat_capacity_that_carries_half_the_heat": 1.4}, "heat_carriers_along_the_best_direction": {"median_speed_km_per_s": 1.7, "median_lifetime_ps": 7.9, "percent_of_heat_capacity_that_carries_half_the_heat": 1.2}, "heat_carriers_along_the_worst_direction": {"median_speed_km_per_s": 1.2, "median_lifetime_ps": 11, "percent_of_heat_capacity_that_carries_half_the_heat": 0.4}, "frequency_below_which_heat_is_carried_cm-1": {"50%": 53, "90%": 224}, "percent_of_heat_by_frequency_cm-1": {"0 to 50": 44, "50 to 100": 33, "100 to 150": 7, "150 to 200": 4, "200 to 250": 3, "250 to 300": 2, "300 to 350": 2, "over 350": 5}, "percent_of_heat_by_branch": {"1": 22, "2": 24, "3": 21, "4": 4, "5": 3, "6": 2, "7 to 72": 24}, "modes_that_carry_the_most_heat": [{"branch": 3, "at": "q = (0, 0, 1/9)", "equivalent_wavevectors": 2, "frequency_cm-1": 40, "speed_km_per_s": 5.2, "lifetime_ps": 29, "percent_of_heat": 4.2}, {"branch": 3, "at": "q = (0, 1/7, 0)", "equivalent_wavevectors": 2, "frequency_cm-1": 36, "speed_km_per_s": 4.2, "lifetime_ps": 21, "percent_of_heat": 2.3}, {"branch": 3, "at": "q = (0, 1/7, 1/9)", "equivalent_wavevectors": 4, "frequency_cm-1": 52, "speed_km_per_s": 4.3, "lifetime_ps": 12, "percent_of_heat": 2.2}, {"branch": 2, "at": "q = (0, 0, 1/9)", "equivalent_wavevectors": 2, "frequency_cm-1": 22, "speed_km_per_s": 3.0, "lifetime_ps": 43, "percent_of_heat": 2.1}, {"branch": 2, "at": "q = (1/5, 1/7, 0)", "equivalent_wavevectors": 4, "frequency_cm-1": 27, "speed_km_per_s": 2.8, "lifetime_ps": 24, "percent_of_heat": 1.8}, {"branch": 1, "at": "q = (1/5, 1/7, 0)", "equivalent_wavevectors": 4, "frequency_cm-1": 22, "speed_km_per_s": 2.1, "lifetime_ps": 40, "percent_of_heat": 1.8}, {"branch": 3, "at": "q = (1/5, 0, 0)", "equivalent_wavevectors": 2, "frequency_cm-1": 28, "speed_km_per_s": 3.9, "lifetime_ps": 22, "percent_of_heat": 1.6}, {"branch": 2, "at": "q = (0, 1/7, 1/9)", "equivalent_wavevectors": 4, "frequency_cm-1": 31, "speed_km_per_s": 3.0, "lifetime_ps": 17, "percent_of_heat": 1.5}], "heat_capacity_weighted_anharmonic_linewidth_percent_of_frequency": 1.9, "cubic_forces_at_classical_thermal_displacements_percent_of_harmonic": 13, "four_phonon_percent_of_heat_carrying_phonons_scattering": 4, "tunnelling_percent_of_conductivity": 11}, "ground_state": {"method": "r²SCAN", "program": "dft", "energy_above_hull_meV_per_atom": 0, "magnetic_order": "none"}, "notes_on_the_results": {"notes": ["The conductivity would be 4% higher without four-phonon scattering, and 1% lower in the relaxation-time approximation.", "Our own correction for the longest sound waves, which phono3py's mesh samples poorly, gives 12% of the conductivity.", "The grains' walls are taken to scatter every phonon. The conductivity in grains includes 0.35 W/(m K) of tunnelling, which was calculated again with the walls' scattering added to the modes' widths. The values by axis within one grain include tunnelling.", "Tunnelling isn't calculated again for the mean values without four-phonon scattering and with one isotope of each element, but is held at 0.35 W/(m K).", "By the fitted force constants, the lowest optical mode at Γ is 64 cm⁻¹, moving the atoms mostly along b, with 70% of its kinetic energy on W and 26% on O (10% on O1); and the lowest mode of the waves that double the cell, at q = (1/2, 0, 0), is 31 cm⁻¹, moving the atoms mostly along c, with 60% of its kinetic energy on W, 21% on In and 19% on O. Under 40 cm⁻¹ the fit can be off by tens of cm⁻¹, and can hide a weak instability. A mode can be low because its atoms are heavy, so these shares needn't show which atom is held most loosely.", "A separate calculation of its harmonic spectrum, by frozen waves, found no imaginary mode at its own wavevectors."]}, "run_times": {"this_property": ["Drawing of randomly displaced supercells: 2 s on 4 vCPUs (Intel Xeon).", "r²SCAN single point, 74 runs: from 7 s (72 atoms, 6 k-points) to 27 s (120 atoms, 6 k-points) on 16 vCPUs (AMD EPYC), summing to 20 min.", "r²SCAN DFPT permittivity and Born charges with their ground state (24 atoms, 36 k-points, further k-points of its own for the field's response): 15 s on 16 vCPUs (AMD EPYC).", "phono3py and FourPhonon, phonon Boltzmann transport with three-phonon scattering and randomly sampled four-phonon processes, after a fit of force constants to given forces (24 atoms, 315 three-phonon q-points): 7.9 min on 16 vCPUs (AMD EPYC).", "Together these used 7.4 vCPU-hours."]}}